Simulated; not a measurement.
{"material": "amorphous Ga₂O₃", "defect": "Cd in place of Ga", "method": "These results are calculated by density functional theory, in the hybrid HSE06 unless a key names another functional. The film is modelled by 6 periodic cells, with no surface, which were chosen from 8 for a low energy and a wide gap. First the learned potential PET-MAD-S 1.6 quenched them from the melt at about 50 K/ps, with springs to keep hot anions from pairing. r²SCAN then aged each by keeping whichever of over 100 local disturbances lowered it, and r²SCAN+rVV10 relaxed it to zero stress. Plain r²SCAN then relaxed its atoms once more. Each site is a random Ga atom of a cell. The film only relaxes about the defect, and isn't melted or annealed with it, so an impurity that was there during growth may be bonded otherwise. Our plane-wave PAW DFT code relaxed each charge at fixed volume and spin, first in r²SCAN (500 eV) from distorted starts and from the neighbouring charges' structures, and then in HSE06 (450 eV) from the best of those, at the k-point (¼, ¼, ¼), with Γ too for the band edges. Spin–orbit coupling and zero-point motion are left out. Charged cells have Kumagai and Oba's correction, and vertical levels that of Gake et al., both in our own code, with the film's dielectric constants from perturbation theory in r²SCAN, at Γ in one to three of its cells.", "known_error": "In our tests, mostly on vacancies, H and main-group guests in oxides and nitrides, a site's thermodynamic level in HSE06 moved by 0.05 eV in VASP at the same structures (root mean square), by 0.2 in a cell four times as large, and by 0.2 with 60% more starts, which moved a mean of six sites by 0.1. Most hardly moved, and a few by 1 eV or more. Those starts moved HSE06's vertical levels by 0.4 eV, and formation energies in both HSE06 and r²SCAN by 0.2, apart from two sites in Si₃N₄. Where we compared them, HSE06's gaps of such cells lay from about 1.5 eV under measured ones (SiO₂ and AlN) to about 1 over (Nb₂O₅), so whether a level near an edge is in a real film's gap isn't settled.", "check_against_measurements": "In HSE06, eleven vertical levels in amorphous oxides were 0.9 eV from measured absorption, photoemission and detrapping energies (root mean square), which misses our bar of 0.6, though an absorption also has the attraction that these leave out. The error in a change was 1.2 eV, against 2.1 for predicting none. HSE06's thermodynamic levels in two silicate glasses failed against redox potentials in melts: under 80% of pairs were in order, and changes were worse than predicting none. A melt compensates each charge and these cells don't, and the errors follow the defect's charge, by about 1 eV for each unit.", "definitions": "A level is the Fermi level at which two relaxed charges are equal in energy, whatever barrier lies between them. A vertical level keeps the atoms of its first charge, and has no attraction between electron and hole. Each method's edges are its own highest filled and lowest empty levels of the same cell with nothing added. They can be tail states, and they and the film's own traps can lie on the miscoordinated atoms that a fast quench leaves. U is the level at which a charge gains an electron less that at which it loses one. It is given only at sites where every carrier is on or beside the defect, and the spin on the Cd changes in both steps with no bond between anions made or broken, so its mean needn't be the difference of the mean levels. A carrier counts as spread if under about half of it lies in a sphere of 15 atoms' volume. So small a cell can't hold a shallow, hydrogen-like state. A state with no unpaired electron is spin-restricted. Each method has its own state of each charge, which is the lowest that it found, except that one with a spread carrier has to be 0.7 eV lower to count, and one with a carrier trapped elsewhere 0.5 eV. Charges that weren't tried can be lower, as the film itself can trap further carriers. A bond is any contact within 0.45 Å of the covalent radii's sum that no third atom bridges at over 80°. Formation energies have the Fermi level at the method's own valence edge, and exchange atoms with hcp Cd and α-Ga. They leave out what the glass itself gained, where undoing the defect shows a gain. If the Cd held all the change, its formal valence would be the charge plus 3. An atom's spin or share is that in its Voronoi cell.", "charges_tried": ["0", "−1"], "site": "1 of 6", "place_angstrom": [2.59, 4.76, 1.36], "bonds_of_the_Ga_that_was_there_in_r2scan": "O at 1.89, O at 1.90, O at 1.90, O at 1.94, O at 1.99 Å", "the_host_cells_atoms_by_number_of_bonds_in_r2scan": {"Ga": {"4": 16, "5": 20, "6": 6}, "O": {"2": 1, "3": 50, "4": 12}}, "structure_before_relaxing_made_from_the_r2scan_host": {"lattice_angstrom": [[11.111, 0.098, 0.059], [0.102, 10.433, 0.263], [0.052, 0.265, 10.515]], "positions_angstrom": {"Ga1": [1.2, 8.9, 10.68], "Ga2": [6.72, 6.31, 1.29], "Ga3": [4.69, 10.46, 4.02], "Ga4": [2.4, 1.36, 5.32], "Ga5": [0.75, 6.71, 3.29], "Ga6": [3.93, 7.1, 3.35], "Ga7": [7.64, 6.76, 4.57], "Ga8": [7.87, 10.58, 6.47], "Ga9": [4.87, 10.24, 7.3], "Ga10": [8.64, 5.41, 9.49], "Ga11": [9.61, 8.95, 4.11], "Ga12": [8.02, 1.93, 9.23], "Ga13": [0.39, 2.63, 6.72], "Ga14": [7.77, 4.08, 3.4], "Ga15": [0.97, 6.97, 7.98], "Ga16": [3.79, 9.96, 0.9], "Ga17": [10.51, 0.43, 1.22], "Ga18": [8.23, 3.24, 6.55], "Ga19": [3.12, 8.26, 6.11], "Ga20": [4.16, 3.68, 3.56], "Ga21": [6.22, 7.37, 7.66], "Ga22": [4.3, 7.14, -0.04], "Ga23": [2.93, 4.66, 9.01], "Ga24": [0.08, 9.61, 6.34], "Ga25": [8.02, 1.29, 3.11], "Ga26": [6.53, 9.09, 2.54], "Ga27": [5.93, 2.19, 5.08], "Ga28": [11.17, 5.56, 0.23], "Ga29": [2.01, 1.66, 2.13], "Ga30": [10.14, 5.52, 5.84], "Ga31": [9.03, 7.78, 7.33], "Ga32": [10.0, 10.26, 9.36], "Ga33": [2.04, 0.91, 8.44], "Ga34": [4.84, 1.81, 9.4], "Ga35": [6.63, 9.51, 9.96], "Ga36": [2.34, 5.07, 5.67], "Ga37": [6.11, 4.3, 9.17], "Ga38": [0.19, 2.93, 9.98], "Ga39": [1.76, 9.59, 3.54], "Ga40": [5.45, 4.99, 6.27], "Ga41": [9.3, 7.79, 1.32], "O42": [0.67, 5.65, 4.84], "O43": [8.42, 4.74, 5.06], "O44": [9.87, 1.63, 9.94], "O45": [1.35, 1.06, 3.73], "O46": [4.57, 8.45, 7.22], "O47": [9.44, 6.3, 0.33], "O48": [6.98, 5.29, 10.53], "O49": [6.32, 3.35, 6.48], "O50": [10.19, 9.11, 7.94], "O51": [9.38, 10.47, 2.79], "O52": [3.31, 0.21, 2.27], "O53": [7.96, 6.62, 8.27], "O54": [5.05, 6.97, 1.65], "O55": [0.92, 10.22, 9.39], "O56": [5.86, 0.36, 5.68], "O57": [6.41, 2.52, 10.02], "O58": [6.35, 0.44, 2.95], "O59": [6.27, 6.57, 5.77], "O60": [1.62, 4.32, 10.32], "O61": [8.36, 1.51, 7.41], "O62": [7.78, 8.47, 3.81], "O63": [10.22, 7.58, 2.89], "O64": [8.16, 10.44, 9.82], "O65": [10.25, 4.5, 9.85], "O66": [0.38, 8.89, 4.62], "O67": [3.64, 5.74, 10.38], "O68": [8.52, 2.85, 2.34], "O69": [0.92, 5.52, 1.83], "O70": [4.03, 4.3, 5.38], "O71": [4.33, 3.49, 8.84], "O72": [3.28, 6.74, 5.17], "O73": [3.1, 8.75, 10.64], "O74": [2.18, 5.53, 7.55], "O75": [7.44, 8.9, 7.27], "O76": [5.54, 0.32, 8.58], "O77": [3.28, 0.93, 7.07], "O78": [2.23, 7.81, 2.95], "O79": [1.09, 9.78, 1.73], "O80": [7.93, 3.86, 8.5], "O81": [5.6, 9.77, 0.94], "O82": [10.49, 6.39, 7.51], "O83": [9.42, 10.05, 5.62], "O84": [0.97, 7.19, 9.83], "O85": [3.13, 3.08, 2.04], "O86": [3.21, 1.14, 9.99], "O87": [0.48, 1.89, 1.13], "O88": [9.24, 7.21, 5.5], "O89": [3.11, 9.82, 5.07], "O90": [5.81, 7.92, 9.49], "O91": [5.99, 3.47, 3.66], "O92": [4.11, 1.82, 4.41], "O93": [7.49, 8.07, 1.14], "O94": [7.46, 5.83, 2.9], "O95": [3.5, 5.32, 2.93], "O96": [1.15, 2.55, 8.43], "O97": [0.75, 0.82, 6.42], "O98": [10.28, 9.09, 0.47], "O99": [5.37, 5.64, 8.01], "O100": [1.76, 3.19, 5.65], "O101": [7.83, 1.84, 4.92], "O102": [1.56, 8.43, 7.06], "O103": [5.03, 8.63, 3.61], "O104": [10.06, 3.75, 6.6], "Cd105": [2.59, 4.76, 1.36]}}, "gap_in_hse06_ev": 3.86, "gap_in_r2scan_ev": 2.68, "levels": [{"charges": "0/−1", "above_valence_edge_in_hse06_ev": 1.29, "below_conduction_edge_in_hse06_ev": 2.58, "above_valence_edge_in_r2scan_ev": 0.57, "notes_on_hse06": ["Here the spin changes on the atoms beside the Cd, and hardly on the Cd itself."]}], "vertical_levels": [{"from_charge": "0", "to_charge": "−1", "above_valence_edge_in_hse06_ev": 2.98, "below_conduction_edge_in_hse06_ev": 0.88}, {"from_charge": "−1", "to_charge": "0", "above_valence_edge_in_hse06_ev": 0.3, "below_conduction_edge_in_hse06_ev": 3.57}], "states_in_hse06": [{"charge": "0", "unpaired_electrons": 1, "carriers": "on or beside the defect", "lowest_of_the_charges_tried_at_fermi_levels": "below 1.29 eV", "formation_energy_in_r2scan_ev": 4.16, "bonds_of_the_added_Cd": "O at 2.14, O at 2.16, O at 2.16, O at 2.24, O at 2.30 Å", "atoms_with_most_spin": [{"atom": "O95", "spin": 0.51, "from_the_added_atom_angstrom": 2.2, "bonds": "Ga at 1.84, Ga at 2.00, Cd at 2.24 Å"}, {"atom": "O54", "spin": 0.42, "from_the_added_atom_angstrom": 3.0, "bonds": "Ga at 1.85, Ga at 1.90 Å"}], "unpaired_electrons_tried_in_either_method": [1], "starts": {"HSE06": 3, "r²SCAN": 9}, "largest_force_ev_per_angstrom": 0.023, "relaxed_positions_of_atoms_that_moved_over_0.15_angstrom": {"Ga6": [3.92, 7.21, 3.56], "Ga22": [4.31, 7.2, -0.23], "O60": [1.52, 4.38, 10.21], "O65": [10.14, 4.46, 9.97], "O67": [3.74, 5.83, 10.06], "O69": [0.67, 5.58, 1.92], "O85": [3.12, 3.16, 2.27], "O95": [4.26, 5.52, 2.93], "Cd105": [2.68, 5.09, 1.39]}}, {"charge": "−1", "unpaired_electrons": 0, "lowest_of_the_charges_tried_at_fermi_levels": "above 1.29 eV", "formation_energy_in_r2scan_ev": 4.74, "correction_included_in_hse06_ev": 0.06, "bonds_of_the_added_Cd": "O at 2.12, O at 2.17, O at 2.19, O at 2.20, O at 2.25 Å", "unpaired_electrons_tried_in_either_method": [0], "starts": {"HSE06": 2, "r²SCAN": 6}, "largest_force_ev_per_angstrom": 0.016, "relaxed_positions_of_atoms_that_moved_over_0.15_angstrom": {"O54": [4.91, 6.86, 1.59], "O60": [1.52, 4.38, 10.11], "O65": [10.14, 4.45, 9.98], "O67": [3.73, 5.83, 10.02], "O69": [0.68, 5.51, 1.85], "O85": [3.33, 2.93, 2.12], "O95": [3.49, 5.29, 3.24], "Cd105": [2.71, 4.87, 1.31]}}]}